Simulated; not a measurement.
{"film": "amorphous InGaZnO₄", "defect": "one H in an oxygen vacancy", "method": "Plane-wave PAW DFT in VASP 6.6.1, with the potentials In_d, Ga_d_GW, Zn, O and H, at 450 eV, in a periodic amorphous cell of about 72 metal atoms, made self-consistent at the one k-point (¼, ¼, ¼). Each run begins with a rough one in PBEsol, which in a charged cell gives a BRMIX warning, as it starts from neutral atoms. Every run is a single point at a structure that r²SCAN relaxed in our DFT code, in a cell that a learned potential had quenched. A defect's structure is a minimum from a search about one site. It needn't be the lowest there, nor its charge the stable one. The cell has one defect for about 100 O, and a uniform background cancels any charge. Its O are matched to the perfect film's by the least movement, which also names any vacant site, and a distance from the defect is from the nearest of that site and its H. r²SCAN and LAK are meta-GGAs, and HSE06 is a screened hybrid. A shift is a core electron's binding energy, as XPS sees it, less its element's mean in the perfect cell. An initial-state shift has no hole, and is that of the depth of r²SCAN's 1s level, for the metals too. A shift with the hole comes from the cost in total energy of taking an electron from one atom's O 1s, In 3d, Ga 2p or Zn 2p shell and out of the cell, while the valence electrons relax, without spin, and the atoms and the other core electrons are held. That cost less the 1s level's depth is set against its mean over eight O, or two atoms of that metal, drawn at random from the perfect cell, and the difference is added to the initial-state shift. A defect's cell is aligned with the perfect one on the levels of the half of the atoms that lie furthest from the defect. The atoms described are any hydroxyl's O, the nearest metal to any H on metal and, where electrons are trapped, the nearby metal or pair of metals whose spheres gain most s electrons in r²SCAN. Beside an H, those must also match the metals that hold the electrons in our DFT code. If that leaves no O or no metal, the most changed one is added, which is that within 4 Å whose 1s level the defect moves most, up or down. In, Ga and Zn count as bonded to O within 2.65, 2.35 and 2.5 Å, and to H within 2.45, 2.2 and 2.25, and H to O within 1.3.", "film's_making": "The film is modelled by 8 cubic, periodic and stoichiometric cells of 168 atoms, with no surface and no hydrogen of their own. A learned potential cooled each from a melt, at 10 K/ps from 1,900 to 700 K, at no pressure. r²SCAN relaxed the cells to zero pressure, though a cube keeps a shear stress of about 1 GPa, and aged them: it put a vacancy (neutral, and +2) or a proton at each O, or a hydride beside each metal atom, relaxed, undid that and relaxed again, and kept any form that was over 0.04 eV lower with no O–O or metal–metal bond. A wider search can still find lower ones. A sputtered or ALD film isn't made so, and its structure may differ.", "known_errors": "An initial-state shift can have the wrong sign beside a defect: in our first 450 or so defects, r²SCAN's hole added 0.4 to 1.0 eV at a hydroxyl, and took 0.3 to 1.0 eV from a metal with trapped electrons, 0.2 ± 0.1 from a hydride's metal and 0.1 ± 0.2 from an O beside a vacancy. Beside a charged defect that was alone, with no free carriers, the shifts would be roughly 0.2 eV higher for each positive charge and lower for each negative one, which can be 100% of them, and that isn't added. The few drawn atoms leave the zero of the shifts with a hole unsure by about 0.04 eV, or 8% of a shift of 0.5 eV. In five defects' cells, a cutoff of 600 eV or four k-points moved r²SCAN's shifts by at most 0.01 eV, or 2% of their mean size. Between gases, such shifts were within about 5% of those of PySCF with all electrons, though each metal had only two or three gases. No larger cell was tried, and no second code has repeated a film.", "lab_check": "Against hydroxyls' measured O 1s shifts in eight crystalline hydroxides and oxyhydroxides, r²SCAN's were 14% (0.16 eV) off on average, mostly too small, which passes our bar of 25%. LAK's and HSE06's were 12% off. In amorphous InGaZnO₄, ZnGa₂O₄ and ZnAl₂O₄, seven separations of O 1s from a metal's line, less the same in that metal's own oxide, were 92% (0.23 eV) off in r²SCAN, which misses that bar, though the sources themselves scatter by 0.1 to 0.3 eV. The shifts of metal–metal bonds in GaSe and InSe had the right sign and were 33% too small, but are too few for a test. No shift at a vacancy or a hydride was checked.", "series": "XPS shifts: single H atoms in oxygen vacancies in amorphous InGaZnO₄", "cell": {"name": "cell 2, site 164", "atoms_with_no_defect": "In24 Ga24 Zn24 O96", "side_Å": 12.93, "film's_density_g/cm³": 5.84}, "charge": "+1", "hydrogen_is": "H on metal", "metals_about_the_vacant_site_in_the_perfect_film": "InGaZn", "atoms_within_4_Å_of_the_defect_or_described_below,_by_their_numbers_in_this_cell,_xyz_in_Å": "the vacant site: -0.12 -0.18 0.32; H 167: 0.00 0.00 0.00; Ga 29: -0.72 0.55 -1.39; Zn 66: 1.66 -0.76 -0.36; In 11: -1.51 -1.56 1.91; O 149: -2.06 -1.99 -0.09; O 87: 0.09 2.17 -1.66; O 127: -0.80 0.10 2.99; O 107: -0.39 -0.69 -2.66; Zn 67: 1.66 2.37 -0.52; O 109: 2.64 0.82 -1.08; O 154: -2.54 0.75 -1.60; O 99: 2.83 -0.71 1.28; O 159: 1.69 -2.40 -1.25; O 94: 0.10 -2.94 1.97; O 74: -3.28 0.08 1.64; In 8: -2.13 1.66 2.42; Zn 53: 0.16 -2.55 -2.42; O 80: 0.95 3.23 1.08; O 119: -2.39 2.77 0.62; In 12: -3.74 -0.74 -0.36; Zn 49: 2.74 -0.01 3.07", "atoms": [{"line": "O 1s of atom 127", "is": "the most changed O within 4 Å", "neighbours_(and_how_many_O_each_metal_has)": "In at 2.11 Å (5 O), In at 2.12 Å (5 O), In at 2.13 Å (5 O)", "from_the_defect_Å": 2.77, "in_the_perfect_film": "In at 2.07 Å (5 O), In at 2.11 Å (5 O), In at 2.18 Å (6 O)", "moved_from_there_Å": 0.22, "initial-state_shift_in_r²SCAN_eV": 0.18, "of_which_the_change_from_the_perfect_film_eV": 0.57, "shift_with_the_hole_eV": {"r²SCAN": 0.04, "LAK": 0.07, "HSE06": 0.07}}, {"line": "Ga 2p of atom 29", "is": "the nearest metal to an H on metal", "neighbours": "O at 1.80, 1.83 and 1.84 Å; H at 1.66 Å; nearest metal Zn at 2.91 Å", "from_the_defect_Å": 1.66, "in_the_perfect_film": "O at 1.84, 1.84, 1.84 and 1.85 Å; nearest metal Zn at 2.94 Å", "moved_from_there_Å": 0.13, "initial-state_shift_in_r²SCAN_eV": 0.1, "of_which_the_change_from_the_perfect_film_eV": 0.55, "shift_with_the_hole_eV": {"r²SCAN": -0.11, "LAK": -0.12, "HSE06": -0.11}}], "other_atoms_within_4_Å": {"columns": "the atom (and its neighbours), its distance from the defect in Å, its initial-state shift in r²SCAN, and the change in that from the perfect film, in eV", "rows": ["Zn 66 (3 O and 1 H, was 4 O) 1.86 0.49 0.59", "In 11 (5 O, was 6 O) 2.52 0.20 0.55", "O 149 (In2Ga) 2.68 0.12 0.27", "O 87 (InGaZn) 2.74 0.08 0.20", "O 107 (InGaZn) 2.77 -0.51 -0.09", "Zn 67 (4 O) 2.94 0.00 0.04", "O 109 (Zn4) 2.97 -0.06 0.14", "O 154 (In2GaZn) 3.09 0.31 0.12", "O 99 (Zn4) 3.15 0.34 0.15", "O 159 (GaZn2) 3.19 -0.60 -0.39", "O 94 (In3) 3.23 -0.20 0.00", "O 74 (In3Zn) 3.44 -0.07 0.14", "In 8 (5 O) 3.44 0.03 0.13", "Zn 53 (4 O) 3.52 -0.46 -0.54", "O 80 (InGaZn2) 3.53 0.37 0.28", "O 119 (In2Zn) 3.72 -0.31 0.21", "In 12 (6 O) 3.72 -0.30 -0.04", "Zn 49 (4 O) 3.96 0.37 0.10"]}, "initial-state_shifts_in_r²SCAN_of_the_cell's_95_O": {"mean_change_from_the_perfect_film_of_the_12_within_4_Å_eV": 0.13, "greatest_eV": {"here": 0.76, "at_the_same_sites_in_the_perfect_film": 0.64}, "number_over_+0.8_eV": {"here": 0, "at_the_same_sites_in_the_perfect_film": 0}}, "rough_addition_to_the_shifts_beside_the_defect_if_it_were_alone,_with_no_background_or_free_carriers,_as_a_point_charge_in_the_film's_calculated_static_permittivity_eV": 0.2, "mean_seconds_for_one_hole_on_16_vCPUs,_with_the_last_two_starting_from_r²SCAN's_orbitals": {"the start in PBEsol": 352, "r²SCAN": 460, "LAK": 517, "HSE06": 2710}, "run_times": ["r²SCAN ground state, with core levels and field gradients, in VASP, 2 runs (168 atoms): 807 to 1,333 s each on 16 vCPUs (AMD EPYC).", "single points with a core hole in r²SCAN, then LAK, then HSE06, in VASP, 2 runs (168 atoms): 3,976 to 4,106 s each on 16 vCPUs (AMD EPYC).", "LAK ground state, with core levels and field gradients, in VASP (168 atoms): 1,069 s on 16 vCPUs (Intel Xeon).", "HSE06 ground state, with core levels and field gradients, in VASP (168 atoms): 4,633 s on 16 vCPUs (AMD EPYC)."]}